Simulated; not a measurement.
{"subject": "a clean grain boundary", "material": "W (bcc)", "boundary": "Σ17 (334)[1-10] symmetric tilt boundary", "method": "Plane-wave PAW DFT in our DFT code, at 0 K, without vibrations or spin–orbit coupling. The cell is a periodic bicrystal of 48 atoms, with two equivalent boundaries about 13 Å apart. r²SCAN relaxed its atoms (to 0.01 eV/Å, from a shaken start in place of the program's test for saddles) and its third vector, with the other two held at r²SCAN's bulk lattice. The boundary's energy is the bicrystal's excess over the perfect crystal, on the same k-points in the plane. The work of separation is the energy to part one boundary into two faces in the same repeat, so it has no plastic work and no larger reconstruction. The faces are as the cut leaves them, and may keep part of the boundary. r²SCAN relaxed the faces on a coarser mesh, and their energy is on the bicrystal's. The values in PBEsol and RPBE are single points on r²SCAN's structures, scaled evenly to each method's own bulk volume. The bicrystal's mesh has 120 k-points, a Gaussian smearing of 0.15 eV is extrapolated to none, and the smooth cutoff's middle is 450 eV in r²SCAN, 450 eV in PBEsol and 450 eV in RPBE. The search for lower electronic states was on for these energies.", "search": "Potentials only proposed the structures. 4,415 trials, many with annealing, varied the grains' slide and the boundary's number of atoms, in repeats of up to 2 coincidence cells. Most ran on the learned potential NEP89, and the learned potential PET-MAD ranked the best. The first two searches, which were independent, ended on the same energy. r²SCAN relaxed 5 candidates, and this is the lowest that ended soundly, or the simplest within 0.003 J/m² plus 0.7% of it. The cut is the weakest that the potential found among 28 flat and wavy ones.", "lab_check": "This sort missed its lab check, of clean boundaries in metals. The median of three of our higher-energy boundaries stood for a polycrystal. The energies were measured hot, and ours are at 0 K. Works of separation are unchecked.", "our_tests": "These are of samples from all our crystals. Of 62 boundaries searched again, about three times as long and from other seeds, 4 fell by 3 to 5% in energy and no other by over 1%. In 30, grains 1.7 times as thick changed the energy by 1.3% on average (at most 6.5%), and the excess volume by 0.03 Å (10% of its mean). Relaxing 13 again, with no symmetry and the program's own tolerances and test for saddles, left 12 within 0.5%, while one grain of the other transformed. On six, VASP's r²SCAN was within 3% of our DFT code's in the work of separation, and in the energy within 4%, or 0.003 J/m² for a twin of 0.02.", "geometry": {"relation": "The upper grain is the lower one turned by 180° about the boundary's normal.", "disorientation_deg": 61.9, "lower_grain's_directions": {"x": "[1-10]", "y": "[22-3]"}, "r²SCAN_lattice_constants_A": [3.169, 3.169, 3.169], "in_series": ["symmetric tilt about [1-10], at 93.4° (the tilt angle, which is 0° on (001))"]}, "boundary_energy_J_m2": {"r²SCAN": 2.607, "PBEsol": 2.512, "RPBE": 2.322}, "work_of_separation_J_m2": {"r²SCAN": 5.14, "PBEsol": 5.34, "RPBE": 4.46}, "agreement": "The methods agree on the sign of the boundary's energy, and span 11% of r²SCAN's value. The methods agree on the sign of the work of separation, and span 17% of r²SCAN's value.", "r²SCAN_plain_faces": {"about": "r²SCAN relaxed the perfect crystal's slab, 14 Å thick or more and in its smallest repeat, at the flat cut on this plane that the potential found weakest. Where the grains' planes differ, it's the mean of their two slabs. The work to those faces is the work of that cleaving less the boundary's energy.", "work_of_cleaving_the_perfect_crystal_J_m2": 7.79, "work_of_separation_to_those_faces_J_m2": 5.18}, "r²SCAN_form": {"about": "A bond joins atoms within 3.83 Å. An atom is disturbed if its nearest shells, of twelve or more atoms, lie, as a root mean square, over a tenth of the shortest bond from their places in either grain. A hole's radius is the distance from its middle to the nearest nucleus. Counts are for one boundary.", "excess_volume_A3_per_A2": 0.29, "repeat_in_coincidence_cells": 1, "repeat's_area_A2": 29.3, "the_boundary's_plane_is": "no mirror or glide plane", "disturbed_atoms_per_nm2": 27.3, "net_bonds_missing_per_nm2": 13.7, "bonds_cut_in_separation_per_nm2": 54.6, "shortest_distances_A": {"bicrystal": {"W–W": 2.45}, "bulk": {"W–W": 2.74}}, "roomiest_hole's_radius_A": {"bicrystal": 2.18, "bulk": 1.77}}, "r²SCAN_sites": {"about": "The 12 most disturbed of the boundary's unlike sites, and then the bulk's.", "columns": ["element", "height_over_the_boundary_A", "in_each_repeat", "bonds", "shortest_bond_A", "mean_bond_A", "voronoi_volume_A3", "bader_charge_e"], "rows": [["W", -1.15, 1, 11, 2.45, 2.8, 15.6, -0.25], ["W", 1.28, 1, 12, 2.45, 2.86, 15.5, -0.22], ["W", 0.06, 1, 15, 2.67, 3.12, 19.2, 0.12], ["W", 0.08, 1, 13, 2.65, 2.9, 16.5, 0.05], ["W", -1.34, 1, 14, 2.67, 2.98, 16.9, 0.01], ["W", -1.96, 1, 13, 2.67, 2.96, 17.4, 0.03], ["W", 2.09, 1, 13, 2.65, 2.97, 17.5, 0.04], ["W", 1.5, 1, 13, 2.65, 2.93, 16.8, -0.05], ["W", 2.68, 1, 14, 2.65, 2.93, 15.9, 0.04], ["W", -2.55, 1, 14, 2.65, 2.94, 15.9, 0.0], ["W", -3.03, 1, 14, 2.68, 2.94, 16.3, 0.07], ["W", 3.16, 1, 14, 2.69, 2.94, 16.3, 0.05], ["W", "bulk", null, 14, 2.74, 2.93, 15.9, 0.0]]}, "r²SCAN_other_forms": [{"repeat_in_coincidence_cells": 1, "boundary_energy_J_m2": 2.614, "excess_volume_A3_per_A2": 0.26}, {"repeat_in_coincidence_cells": 2, "boundary_energy_J_m2": 2.648, "excess_volume_A3_per_A2": 0.26}], "r²SCAN_structure": {"about": "The relaxed bicrystal, in Cartesian Å. One boundary lies at z = 13.33, and the other at about 0.", "cell": [[4.482, 0.0, 0.0], [2.241, 6.533, 0.0], [0.0, 0.0, 26.669]], "atoms": ["W 3.36 5.01 0.06", "W 3.36 2.34 0.08", "W 1.12 1.32 1.28", "W 5.60 4.02 1.50", "W 3.36 0.07 2.09", "W 3.36 2.86 2.68", "W 3.36 5.51 3.16", "W 1.12 1.68 3.80", "W 5.60 4.37 4.28", "W 3.36 0.51 4.82", "W 3.36 3.21 5.38", "W 3.36 5.90 5.91", "W 1.12 2.06 6.49", "W 5.60 4.75 6.99", "W 3.36 0.91 7.56", "W 3.36 3.60 8.10", "W 3.36 6.30 8.65", "W 1.12 2.44 9.20", "W 5.60 5.12 9.67", "W 3.36 1.31 10.31", "W 3.36 3.95 10.78", "W 1.12 0.18 11.38", "W 1.12 2.78 11.99", "W 5.60 5.51 12.19", "W 3.36 1.53 13.39", "W 3.36 4.19 13.42", "W 5.60 5.21 14.62", "W 1.12 2.52 14.83", "W 3.36 6.47 15.43", "W 3.36 3.67 16.01", "W 3.36 1.03 16.49", "W 5.60 4.85 17.14", "W 1.12 2.17 17.62", "W 3.36 6.02 18.16", "W 3.36 3.32 18.71", "W 3.36 0.63 19.25", "W 5.60 4.48 19.82", "W 1.12 1.78 20.33", "W 3.36 5.62 20.90", "W 3.36 2.93 21.43", "W 3.36 0.24 21.99", "W 5.60 4.10 22.53", "W 1.12 1.41 23.01", "W 3.36 5.22 23.64", "W 3.36 2.58 24.12", "W 5.60 6.35 24.71", "W 5.60 3.76 25.33", "W 1.12 1.03 25.52"]}, "run_times": ["search for the boundary's low forms, on the learned potential NEP89 (in LAMMPS) and the learned potential PET-MAD, 2 runs: 774 to 845 s each on 16 vCPUs (AMD EPYC).", "r²SCAN relaxation of the bulk, in our DFT code (1 atoms): 18 s on 16 vCPUs (AMD EPYC).", "r²SCAN relaxation of one form of the boundary, with single points of it and of the perfect crystal, in our DFT code, 5 runs (46 to 100 atoms): 184 to 647 s each on 16 vCPUs (AMD EPYC, Intel Xeon).", "r²SCAN single points of the bicrystal and the perfect crystal, in our DFT code, 3 runs (46 to 96 atoms): 550 to 1,015 s each on 16 vCPUs (Intel Xeon, Intel Xeon Platinum 8488C).", "search for the weakest cut, on the learned potential PET-MAD (48 atoms): 44 s on 16 vCPUs (Intel Xeon).", "r²SCAN relaxation and single point of the cleaved cell, in our DFT code, 2 runs (26 to 48 atoms): 399 to 937 s each on 16 vCPUs (Intel Xeon, Intel Xeon 6975P-C).", "PBEsol relaxation of the bulk, in our DFT code (1 atoms): 13 s on 16 vCPUs (AMD EPYC).", "PBEsol single points of the bicrystal and the perfect crystal, in our DFT code (48 atoms): 233 s on 16 vCPUs (AMD EPYC 9755).", "PBEsol single point of the cleaved cell, in our DFT code (48 atoms): 453 s on 16 vCPUs (Intel Xeon).", "RPBE relaxation of the bulk, in our DFT code (1 atoms): 14 s on 16 vCPUs (AMD EPYC).", "RPBE single points of the bicrystal and the perfect crystal, in our DFT code (48 atoms): 259 s on 16 vCPUs (Intel Xeon 6975P-C).", "RPBE single point of the cleaved cell, in our DFT code (48 atoms): 694 s on 16 vCPUs (Intel Xeon).", "search for the perfect crystal's weakest flat cut, on the learned potential PET-MAD (26 atoms): 21 s on 8 vCPUs (AMD EPYC)."]}